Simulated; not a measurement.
{"series": "Ions by the loss of OH from SiMeₙ(OH)2, in the gas", "what_changes": "the number of Me ligands, n", "about": "These values are gathered from the members' own records, and the series may have further members that aren't given here. A pair of members is compared in the methods that have both. The methods disagree on it if two put it in opposite orders, each by more than any stated margin, and it's otherwise too close to tell if one is within that margin. Signs are counted likewise. A percentage is null where the mean size is within the margin. Agreement between methods doesn't show that they're right.", "quantities": [{"quantity": "the threshold at 0 K of dissociative attachment, with the electron on what is lost, in eV", "methods_and_checks": ["A threshold is the least energy that an electron has to bring for the parts at rest, with no barrier or resonance calculated, and a negative one means that the step gives out energy. Single points in PySCF, in a triple-zeta basis with diffuse functions (quadruple zeta for CCSD(T)), on ωB97X-D3(BJ) structures, with a shared spin–orbit shift and, unless the value is vertical, zero-point energy. A member may never have been made. Each ion has the lowest form that any start reached. Other isomers weren't searched for, and may lie lower. Thresholds of attachment aren't checked against measurements."], "members": [{"member": "e⁻ + Si(OH)2 → Si(OH) + OH⁻", "ωB97M-V": 3.71, "PBE0-D3(BJ)": 3.6, "r²SCAN-D4": 3.6, "B2GP-PLYP-D3(BJ)": 3.58, "CCSD(T)": 3.6}, {"member": "e⁻ + SiMe(OH)2 → SiMe(OH) + OH⁻", "ωB97M-V": 2.06, "PBE0-D3(BJ)": 2.38, "r²SCAN-D4": 2.49, "B2GP-PLYP-D3(BJ)": 2.21, "CCSD(T)": 2.12}, {"member": "e⁻ + SiMe2(OH)2 → SiMe2(OH) + OH⁻", "ωB97M-V": 4.09, "PBE0-D3(BJ)": 3.92, "r²SCAN-D4": 3.89, "B2GP-PLYP-D3(BJ)": 3.95, "CCSD(T)": 4.0}], "agreement": {"margin": 0.05, "all methods": {"on_each_member's_sign": {"agree": 3, "disagree": 0}, "on_each_pair's_order": {"agree": 3, "disagree": 0}}, "PBE0-D3(BJ) against ωB97M-V": {"on_each_member's_sign": {"agree": 3, "disagree": 0}, "on_each_pair's_order": {"agree": 3, "disagree": 0}, "mean_difference": 0.0133, "mean_absolute_difference_as_percent_of_the_mean_size": 6.1, "mean_absolute_difference_in_changes_between_members_as_percent_of_their_mean_size": 24.1}, "r²SCAN-D4 against ωB97M-V": {"on_each_member's_sign": {"agree": 3, "disagree": 0}, "on_each_pair's_order": {"agree": 3, "disagree": 0}, "mean_difference": 0.04, "mean_absolute_difference_as_percent_of_the_mean_size": 7.5, "mean_absolute_difference_in_changes_between_members_as_percent_of_their_mean_size": 31.0}, "B2GP-PLYP-D3(BJ) against ωB97M-V": {"on_each_member's_sign": {"agree": 3, "disagree": 0}, "on_each_pair's_order": {"agree": 3, "disagree": 0}, "mean_difference": -0.04, "mean_absolute_difference_as_percent_of_the_mean_size": 4.3, "mean_absolute_difference_in_changes_between_members_as_percent_of_their_mean_size": 14.3}, "CCSD(T) against ωB97M-V": {"on_each_member's_sign": {"agree": 3, "disagree": 0}, "on_each_pair's_order": {"agree": 3, "disagree": 0}, "mean_difference": -0.0467, "mean_absolute_difference_as_percent_of_the_mean_size": 2.6, "mean_absolute_difference_in_changes_between_members_as_percent_of_their_mean_size": 8.4}}}, {"quantity": "the threshold at 0 K of dissociative ionisation, in eV", "methods_and_checks": ["A threshold is the least energy that an electron has to bring for the parts at rest, with no barrier or resonance calculated, and a negative one means that the step gives out energy. Single points in PySCF, in a triple-zeta basis with diffuse functions (quadruple zeta for CCSD(T)), on ωB97X-D3(BJ) structures, with a shared spin–orbit shift and, unless the value is vertical, zero-point energy. A member may never have been made. Each ion has the lowest form that any start reached. Other isomers weren't searched for, and may lie lower. The check that follows covers only the members that are marked as within it. On 16 measured thresholds of dissociative ionisation (of halomethanes, three hydrides and three carbonyls), ωB97M-V is off by a mean of 0.25 eV (2.1%), which passes the limit of 3% that was set beforehand, as do its trends."], "members": [{"member": "e⁻ + Si(OH)2 → Si(OH)⁺ + OH + 2 e⁻", "ωB97M-V": 11.84, "PBE0-D3(BJ)": 11.95, "r²SCAN-D4": 12.02, "B2GP-PLYP-D3(BJ)": 11.9, "CCSD(T)": 12.0}, {"member": "e⁻ + SiMe(OH)2 → SiMe(OH)⁺ + OH + 2 e⁻", "ωB97M-V": 11.93, "PBE0-D3(BJ)": 11.97, "r²SCAN-D4": 12.01, "B2GP-PLYP-D3(BJ)": 12.01, "CCSD(T)": 12.14}, {"member": "e⁻ + SiMe2(OH)2 → SiMe2(OH)⁺ + OH + 2 e⁻", "ωB97M-V": 11.81, "PBE0-D3(BJ)": 11.71, "r²SCAN-D4": 11.76, "B2GP-PLYP-D3(BJ)": 11.81, "CCSD(T)": 11.98}], "agreement": {"margin": 0.05, "all methods": {"on_each_member's_sign": {"agree": 3, "disagree": 0}, "on_each_pair's_order": {"agree": 1, "disagree": 0, "too_close_to_tell": 2}}, "PBE0-D3(BJ) against ωB97M-V": {"on_each_member's_sign": {"agree": 3, "disagree": 0}, "on_each_pair's_order": {"agree": 1, "disagree": 0, "too_close_to_tell": 2}, "mean_difference": 0.0167, "mean_absolute_difference_as_percent_of_the_mean_size": 0.7, "mean_absolute_difference_in_changes_between_members_as_percent_of_their_mean_size": 175.0}, "r²SCAN-D4 against ωB97M-V": {"on_each_member's_sign": {"agree": 3, "disagree": 0}, "on_each_pair's_order": {"agree": 1, "disagree": 0, "too_close_to_tell": 2}, "mean_difference": 0.07, "mean_absolute_difference_as_percent_of_the_mean_size": 0.9, "mean_absolute_difference_in_changes_between_members_as_percent_of_their_mean_size": 191.7}, "B2GP-PLYP-D3(BJ) against ωB97M-V": {"on_each_member's_sign": {"agree": 3, "disagree": 0}, "on_each_pair's_order": {"agree": 2, "disagree": 0, "too_close_to_tell": 1}, "mean_difference": 0.0467, "mean_absolute_difference_as_percent_of_the_mean_size": 0.4, "mean_absolute_difference_in_changes_between_members_as_percent_of_their_mean_size": 66.7}, "CCSD(T) against ωB97M-V": {"on_each_member's_sign": {"agree": 3, "disagree": 0}, "on_each_pair's_order": {"agree": 2, "disagree": 0, "too_close_to_tell": 1}, "mean_difference": 0.18, "mean_absolute_difference_as_percent_of_the_mean_size": 1.5, "mean_absolute_difference_in_changes_between_members_as_percent_of_their_mean_size": 41.7}}}, {"quantity": "the threshold at 0 K of dissociative attachment, with the electron on what remains, in eV", "methods_and_checks": ["A threshold is the least energy that an electron has to bring for the parts at rest, with no barrier or resonance calculated, and a negative one means that the step gives out energy. Single points in PySCF, in a triple-zeta basis with diffuse functions (quadruple zeta for CCSD(T)), on ωB97X-D3(BJ) structures, with a shared spin–orbit shift and, unless the value is vertical, zero-point energy. A member may never have been made. Each ion has the lowest form that any start reached. Other isomers weren't searched for, and may lie lower. Thresholds of attachment aren't checked against measurements."], "members": [{"member": "e⁻ + Si(OH)2 → Si(OH)⁻ + OH", "ωB97M-V": 5.1, "PBE0-D3(BJ)": 4.67, "r²SCAN-D4": 4.63, "B2GP-PLYP-D3(BJ)": 4.98, "CCSD(T)": 4.96}, {"member": "e⁻ + SiMe(OH)2 → SiMe(OH)⁻ + OH", "ωB97M-V": 3.84, "PBE0-D3(BJ)": 3.81, "r²SCAN-D4": 3.87, "B2GP-PLYP-D3(BJ)": 3.95, "CCSD(T)": 3.86}, {"member": "e⁻ + SiMe2(OH)2 → SiMe2(OH)⁻ + OH", "ωB97M-V": 4.79, "PBE0-D3(BJ)": 4.71, "r²SCAN-D4": 4.77, "B2GP-PLYP-D3(BJ)": 4.85, "CCSD(T)": 4.8}], "agreement": {"margin": 0.05, "all methods": {"on_each_member's_sign": {"agree": 3, "disagree": 0}, "on_each_pair's_order": {"agree": 2, "disagree": 1}}, "PBE0-D3(BJ) against ωB97M-V": {"on_each_member's_sign": {"agree": 3, "disagree": 0}, "on_each_pair's_order": {"agree": 2, "disagree": 0, "too_close_to_tell": 1}, "mean_difference": -0.18, "mean_absolute_difference_as_percent_of_the_mean_size": 3.9, "mean_absolute_difference_in_changes_between_members_as_percent_of_their_mean_size": 31.7}, "r²SCAN-D4 against ωB97M-V": {"on_each_member's_sign": {"agree": 3, "disagree": 0}, "on_each_pair's_order": {"agree": 2, "disagree": 1}, "mean_difference": -0.153, "mean_absolute_difference_as_percent_of_the_mean_size": 3.8, "mean_absolute_difference_in_changes_between_members_as_percent_of_their_mean_size": 39.7}, "B2GP-PLYP-D3(BJ) against ωB97M-V": {"on_each_member's_sign": {"agree": 3, "disagree": 0}, "on_each_pair's_order": {"agree": 3, "disagree": 0}, "mean_difference": 0.0167, "mean_absolute_difference_as_percent_of_the_mean_size": 2.1, "mean_absolute_difference_in_changes_between_members_as_percent_of_their_mean_size": 18.3}, "CCSD(T) against ωB97M-V": {"on_each_member's_sign": {"agree": 3, "disagree": 0}, "on_each_pair's_order": {"agree": 3, "disagree": 0}, "mean_difference": -0.0367, "mean_absolute_difference_as_percent_of_the_mean_size": 1.2, "mean_absolute_difference_in_changes_between_members_as_percent_of_their_mean_size": 12.7}}}]}